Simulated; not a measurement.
{"material": "amorphous SiO₂/largely crystalline HfO₂ with an oxide layer of Gd, at 10.9×10¹⁴ cations/cm²", "family": "thinner and thicker dipole layers between amorphous silica and largely crystalline hafnia", "design": {"dopant": "Gd", "codopant": null, "share": 50, "cations": 12}, "added_cations_1e14_per_cm2": {"Gd": 10.88}, "method": "Learned potentials made this structure. NEP89 quenched the two films, and PET-MAD relaxed them, and then, with every mass set to 25 u, melted the middle of the stack at 5000 K, held it at 3200 K for 4.5 ps, cooled it to 1400 K in 9 ps and then to 100 K, and relaxed it. r²SCAN in VASP at 420 eV (PAW, Γ point, dipole correction) then relaxed it for up to 12 steps, towards 0.12 eV/Å. Atoms tagged 0 stayed where the potentials put them, and those tagged 2 moved as one body. A threshold shift is the vacuum step of a blank, which is the same stack with a layer of HfO₂, less this stack's. The learned potential is poor for open 4f shells, so it melted Y in place of Gd, and only the DFT relaxation tells the two apart. There Gd is trivalent, with its 4f electrons held in the core, so their levels are left out of the gap. Our DFT code has no PAW file of Eu, Gd or Yb with 4f in the core, so VASP calculated these cells. The undoped ones are our DFT code's. The blank's layer has as many cations as this one. What HSE06 adds to the blank is taken from a blank with eight. No cell was tested for whether bonds still join the silica to the hafnia.", "check_against_measurements": "At this dose the method failed its check. With La, Al and Y, mean shifts from the blank were 0.37 V off, where predicting no shift gives 0.29, though the three came out in the measured order. From the stack with no layer, which wasn't the check's zero, they were 0.20 V off. The measured values were interpolated or scaled from other doses, and the other elements and quantities are unchecked at this one. Measured with Gd alone, in other stacks: about −0.35 V from a cap of unknown dose, though +0.11 V without the gate's silicon overlayer (Caraveo-Frescas et al., Applied Physics Letters, 2012).", "limits": "There is no silicon channel, gate metal or fixed charge, and the layer was put at the interface by hand. The potentials have no explicit long-range electrostatics. PET-MAD's energies favour large dipoles more than r²SCAN's do, so it probably exaggerates differences between layers. The slab's free faces can set its gap. The melt's height is fixed by an assumed volume for each oxide, which the added thickness mostly repeats.", "note": "This is one small glass. Its step scatters from glass to glass by 0.6 to 1.2 V, depending on the layer, so only the mean of many is a prediction. A state's shares are of its weight inside VASP's PAW spheres, and another division would give other shares.", "zero_of_the_shifts": "The blank only adds HfO₂ to HfO₂, which should shift nothing, yet its vacuum step lies 0.41 ± 0.05 V from that of the stack with no layer, for an unknown cause. So the zero of these shifts is unsure by about that much, and those from the blank were mostly more negative than the measured ones.", "threshold_shift_of_all_cells_V": {"mean": -0.701, "standard_error": 0.078, "cells": 128, "mean_from_the_stack_with_no_layer": -0.291}, "r2SCAN": {"vacuum_step_hafnia_less_silica_eV": -0.92, "slab_gap_eV": 4.119, "highest_filled_state_shares": {"O": 0.93, "Si": 0.0, "Hf": 0.01, "Gd": 0.06}, "lowest_empty_state_shares": {"O": 0.13, "Si": 0.0, "Hf": 0.83, "Gd": 0.03}, "threshold_shift_V": -0.873, "largest_force_left_eV_per_angstrom": 0.182, "dopants": {"Gd": {"effective_coordination_number": 5.4, "oxygen_bond_angstrom": 2.298, "share_of_its_oxygens_on_Si": 0.33, "share_of_its_oxygens_on_Hf": 0.6}}, "Si_O_Si_bridges": 42, "oxygens_on_one_Si": 12, "O_O_bonds": 0}, "structure_from_the_learned_potentials": {"cell_angstrom": [10.5, 10.5, 30.0], "elements": "O O O O O O Si Si Si O O O Si O Si Si Si Si O O O O O Si O O O Si O O Si O O O Si O O O Si O O Si O O O O O Si Si O Si O O O O O Si O O Si O Si O Si Si Si O O Si O O O O Hf Hf O Hf Hf O O Hf O O O Hf O O O O O O O Hf O Hf O O O O O Hf Hf O O O Hf Hf Hf O Hf O Hf O O O Hf O Hf O O O O O Hf O O O O O Hf O O Hf O Hf O O O Hf O O Hf Hf O O O O O Gd O Gd Gd Gd O O Gd O Gd Gd O O O Gd Gd O O Gd Gd Gd O O O O O", "tags": "110011000000110100011000011101011011011011000001000010111000010101010111122221121222212121222121212221222112111121121212212111122212111111112212111111111111111111111111111111", "positions_angstrom": [[8.313, 4.709, 11.834], [3.687, 5.484, 10.651], [2.245, 6.961, 5.801], [9.739, 0.756, 5.014], [3.748, 0.904, 9.473], [9.492, 10.45, 11.58], [4.377, 3.445, 6.582], [8.325, 4.834, 6.362], [2.793, 5.748, 6.729], [3.972, 4.904, 5.95], [1.731, 2.239, 8.652], [9.006, 8.667, 5.342], [0.906, 3.319, 12.07], [4.399, 9.385, 12.569], [6.05, 4.673, 8.59], [8.889, 1.339, 12.266], [5.438, 9.182, 6.418], [8.047, 7.608, 6.139], [8.058, 1.578, 6.785], [4.692, 6.467, 12.968], [4.219, 8.012, 10.262], [2.16, 9.079, 7.551], [0.265, 2.458, 6.591], [9.608, 6.411, 8.373], [4.755, 3.789, 8.142], [6.967, 3.834, 9.641], [6.581, 8.062, 11.688], [0.502, 9.913, 11.188], [3.973, 8.956, 5.743], [10.102, 2.37, 11.904], [6.451, 1.424, 6.662], [7.576, 2.16, 11.613], [8.187, 7.163, 14.588], [10.213, 9.863, 7.221], [9.621, 5.651, 11.414], [0.486, 4.824, 11.593], [1.187, 9.284, 5.144], [5.675, 6.117, 9.162], [7.895, 6.498, 16.035], [9.506, 5.06, 7.475], [9.381, 6.039, 9.89], [4.333, 5.133, 12.133], [5.422, 9.258, 8.061], [1.712, 4.614, 7.201], [3.032, 2.526, 6.468], [6.487, 8.022, 6.012], [5.645, 2.652, 5.95], [4.144, 6.581, 9.502], [9.346, 2.083, 5.924], [3.34, 6.514, 8.041], [2.411, 8.58, 6.015], [6.914, 4.845, 7.209], [7.616, 2.952, 16.453], [8.411, 7.38, 7.748], [0.39, 9.206, 9.738], [1.61, 0.518, 10.861], [2.383, 1.634, 10.002], [0.404, 7.352, 8.144], [8.251, 6.157, 5.425], [1.647, 2.975, 7.223], [6.047, 0.08, 5.859], [5.248, 8.863, 11.29], [5.942, 1.275, 8.195], [7.173, 3.674, 11.222], [10.173, 9.781, 5.6], [5.154, 0.13, 9.027], [8.738, 3.546, 5.441], [5.76, 10.164, 10.433], [0.667, 8.96, 8.165], [5.894, 4.432, 11.929], [1.104, 3.368, 13.681], [2.178, 2.831, 11.137], [2.524, 3.879, 16.047], [2.147, 4.481, 23.454], [9.144, 4.475, 23.46], [0.395, 0.34, 23.162], [0.4, 7.065, 24.555], [7.423, 8.143, 20.872], [5.469, 7.225, 20.581], [7.398, 5.59, 23.175], [8.984, 9.281, 17.862], [7.398, 0.341, 23.169], [5.649, 5.921, 24.986], [0.379, 3.062, 22.971], [3.896, 1.812, 24.555], [10.308, 7.811, 18.54], [2.145, 0.672, 24.972], [4.855, 5.82, 18.149], [5.644, 3.109, 24.939], [10.437, 3.512, 18.907], [2.155, 8.365, 24.918], [3.914, 8.314, 22.966], [0.391, 1.813, 24.554], [2.068, 9.697, 17.829], [3.905, 7.067, 24.554], [4.721, 9.167, 18.662], [9.151, 8.362, 24.932], [5.479, 4.489, 21.167], [2.151, 5.925, 24.978], [2.139, 3.111, 24.921], [5.65, 9.726, 23.45], [1.699, 0.349, 19.552], [9.147, 0.667, 24.98], [3.9, 0.341, 23.16], [5.655, 8.363, 24.93], [7.284, 3.409, 20.7], [8.859, 2.361, 17.879], [5.65, 4.476, 23.463], [10.362, 0.381, 18.526], [3.776, 2.606, 20.867], [0.445, 5.638, 20.17], [4.24, 5.715, 19.994], [5.642, 0.666, 24.978], [9.07, 4.103, 21.396], [2.854, 7.166, 20.092], [7.394, 1.813, 24.562], [5.437, 1.765, 17.951], [9.146, 9.726, 23.453], [5.047, 2.323, 15.381], [9.153, 5.919, 24.984], [3.904, 3.062, 22.974], [5.769, 9.617, 21.337], [3.902, 5.589, 23.17], [0.869, 0.584, 16.563], [1.624, 2.065, 20.577], [2.237, 1.62, 17.817], [8.306, 0.517, 17.052], [9.138, 3.11, 24.938], [7.392, 3.06, 22.977], [2.148, 9.731, 23.446], [7.86, 4.255, 18.837], [0.396, 5.587, 23.169], [4.037, 8.794, 20.542], [2.404, 4.352, 21.407], [0.51, 3.755, 20.906], [3.72, 0.646, 20.042], [7.566, 9.299, 19.235], [8.012, 1.824, 19.687], [1.863, 3.614, 17.883], [5.713, 2.07, 20.97], [0.394, 8.312, 22.969], [7.402, 7.067, 24.561], [9.521, 5.621, 18.726], [7.404, 8.311, 22.972], [9.166, 9.132, 21.366], [9.423, 6.901, 12.365], [8.506, 6.674, 20.131], [0.074, 2.482, 16.534], [5.698, 3.797, 17.018], [1.036, 9.097, 12.517], [0.385, 7.736, 20.808], [9.966, 8.323, 13.93], [6.178, 0.514, 19.549], [3.577, 4.063, 12.995], [0.923, 6.983, 14.848], [1.504, 7.664, 16.969], [1.008, 5.474, 17.453], [2.987, 8.75, 13.92], [5.358, 7.762, 16.995], [6.435, 5.815, 15.919], [3.442, 8.036, 15.945], [3.465, 3.773, 19.159], [6.938, 1.062, 15.396], [0.521, 4.823, 15.308], [5.684, 9.834, 15.983], [7.769, 7.761, 17.071], [3.157, 2.588, 14.395], [4.062, 0.29, 17.047], [6.918, 6.457, 12.894], [1.968, 9.467, 21.044], [2.4, 0.413, 15.188], [8.47, 0.933, 13.76], [10.388, 9.32, 16.079], [9.125, 5.571, 16.554]]}, "structure_after_r2SCAN": {"cell_angstrom": [10.5, 10.5, 30.0], "elements": "O O O O O O Si Si Si O O O Si O Si Si Si Si O O O O O Si O O O Si O O Si O O O Si O O O Si O O Si O O O O O Si Si O Si O O O O O Si O O Si O Si O Si Si Si O O Si O O O O Hf Hf O Hf Hf O O Hf O O O Hf O O O O O O O Hf O Hf O O O O O Hf Hf O O O Hf Hf Hf O Hf O Hf O O O Hf O Hf O O O O O Hf O O O O O Hf O O Hf O Hf O O O Hf O O Hf Hf O O O O O Gd O Gd Gd Gd O O Gd O Gd Gd O O O Gd Gd O O Gd Gd Gd O O O O O", "tags": "110011000000110100011000011101011011011011000001000010111000010101010111122221121222212121222121212221222112111121121212212111122212111111112212111111111111111111111111111111", "positions_angstrom": [[8.25, 4.698, 11.823], [3.701, 5.524, 10.604], [2.245, 6.961, 5.801], [9.739, 0.756, 5.014], [3.777, 0.888, 9.451], [9.608, 10.389, 11.622], [4.377, 3.445, 6.582], [8.325, 4.834, 6.362], [2.793, 5.748, 6.729], [3.972, 4.904, 5.95], [1.731, 2.239, 8.652], [9.006, 8.667, 5.342], [0.898, 3.276, 11.935], [4.429, 9.429, 12.529], [6.05, 4.673, 8.59], [8.982, 1.349, 12.163], [5.438, 9.182, 6.418], [8.047, 7.608, 6.139], [8.058, 1.578, 6.785], [4.68, 6.511, 12.908], [4.28, 8.042, 10.249], [2.16, 9.079, 7.551], [0.265, 2.458, 6.591], [9.608, 6.411, 8.373], [4.755, 3.789, 8.142], [6.916, 3.828, 9.672], [6.628, 8.078, 11.722], [0.606, 9.876, 11.144], [3.973, 8.956, 5.743], [10.101, 2.372, 11.546], [6.451, 1.424, 6.662], [7.58, 2.134, 11.624], [8.284, 7.451, 14.579], [10.213, 9.863, 7.221], [9.588, 5.624, 11.416], [0.477, 4.815, 11.578], [1.187, 9.284, 5.144], [5.698, 6.135, 9.129], [8.054, 6.446, 15.84], [9.506, 5.06, 7.475], [9.383, 6.032, 9.89], [4.285, 5.153, 12.096], [5.422, 9.258, 8.061], [1.712, 4.614, 7.201], [3.032, 2.526, 6.468], [6.487, 8.022, 6.012], [5.645, 2.652, 5.95], [4.179, 6.623, 9.472], [9.346, 2.083, 5.924], [3.34, 6.514, 8.041], [2.411, 8.58, 6.015], [6.914, 4.845, 7.209], [7.539, 3.06, 16.214], [8.411, 7.38, 7.748], [0.387, 9.246, 9.695], [1.67, 0.522, 10.851], [2.426, 1.623, 9.967], [0.404, 7.352, 8.144], [8.251, 6.157, 5.425], [1.647, 2.975, 7.223], [6.047, 0.08, 5.859], [5.315, 8.897, 11.293], [5.942, 1.275, 8.195], [7.108, 3.643, 11.256], [10.173, 9.781, 5.6], [5.182, 0.119, 9.024], [8.738, 3.546, 5.441], [5.833, 10.185, 10.416], [0.667, 8.96, 8.165], [5.784, 4.331, 11.98], [1.009, 3.143, 13.53], [2.272, 2.83, 11.103], [2.733, 3.756, 15.799], [2.225, 4.557, 23.124], [9.222, 4.55, 23.131], [0.473, 0.415, 22.833], [0.478, 7.14, 24.226], [7.496, 8.251, 20.566], [5.551, 7.298, 20.187], [7.476, 5.666, 22.846], [9.104, 9.348, 17.652], [7.476, 0.416, 22.84], [5.728, 5.996, 24.657], [0.458, 3.137, 22.642], [3.974, 1.887, 24.226], [10.396, 7.83, 18.245], [2.223, 0.747, 24.643], [4.892, 5.815, 17.821], [5.722, 3.185, 24.61], [10.491, 3.618, 18.627], [2.233, 8.44, 24.589], [3.992, 8.389, 22.637], [0.47, 1.888, 24.225], [2.14, 9.729, 17.618], [3.983, 7.142, 24.225], [4.731, 9.259, 18.396], [9.229, 8.437, 24.603], [5.584, 4.624, 20.874], [2.229, 6.0, 24.649], [2.217, 3.187, 24.592], [5.729, 9.802, 23.121], [1.804, 0.413, 19.33], [9.225, 0.742, 24.65], [3.978, 0.416, 22.831], [5.733, 8.438, 24.6], [7.36, 3.529, 20.383], [8.87, 2.617, 17.572], [5.728, 4.551, 23.133], [10.46, 0.214, 18.43], [3.819, 2.672, 20.568], [0.512, 5.711, 19.832], [4.311, 5.761, 19.681], [5.72, 0.742, 24.648], [9.153, 4.172, 21.088], [2.94, 7.233, 19.724], [7.472, 1.888, 24.233], [5.366, 1.734, 17.449], [9.224, 9.801, 23.124], [5.138, 2.288, 14.82], [9.231, 5.995, 24.654], [3.982, 3.138, 22.644], [5.847, 9.684, 21.023], [3.98, 5.664, 22.841], [0.829, 0.663, 16.408], [1.685, 2.158, 20.284], [2.232, 1.62, 17.633], [8.577, 0.666, 16.819], [9.216, 3.185, 24.608], [7.47, 3.135, 22.648], [2.227, 9.806, 23.117], [7.959, 4.426, 18.579], [0.475, 5.663, 22.84], [4.113, 8.844, 20.281], [2.49, 4.446, 21.076], [0.573, 3.852, 20.585], [3.798, 0.725, 19.814], [7.543, 9.322, 18.855], [8.043, 1.971, 19.315], [1.925, 3.61, 17.602], [5.77, 2.22, 20.579], [0.472, 8.388, 22.64], [7.481, 7.142, 24.232], [9.569, 5.785, 18.432], [7.482, 8.386, 22.642], [9.208, 9.274, 21.03], [9.417, 6.83, 12.419], [8.64, 6.792, 19.927], [0.161, 2.591, 16.358], [5.47, 3.774, 16.57], [1.193, 8.927, 12.311], [0.46, 7.809, 20.508], [10.056, 8.527, 13.802], [6.173, 0.617, 19.148], [3.273, 4.36, 12.992], [1.143, 7.08, 14.606], [1.694, 7.715, 16.783], [1.194, 5.489, 17.139], [3.153, 8.06, 13.582], [5.61, 7.806, 16.937], [6.595, 5.823, 15.455], [3.657, 8.16, 15.72], [3.559, 3.798, 18.839], [7.026, 1.081, 15.2], [0.754, 4.872, 14.997], [5.988, 9.764, 15.872], [7.983, 7.424, 17.146], [3.172, 2.416, 14.007], [4.033, 0.124, 16.594], [6.993, 6.478, 13.008], [2.099, 9.527, 20.824], [2.282, 0.57, 15.064], [8.714, 0.992, 13.693], [10.422, 9.337, 15.918], [9.295, 5.446, 16.168]]}, "run_times": ["melt and quench of 2 cells with the learned potential PET-MAD, 64 runs (174 atoms): 2,160 to 6,438 s each on 4 vCPUs (AMD EPYC, Intel Xeon).", "r²SCAN relaxation in VASP, 128 runs (174 atoms): 1,332 to 7,507 s each on 16 vCPUs (AMD EPYC, Intel Xeon).", "HSE06 single point in VASP, 4 runs (174 atoms): 1,498 to 1,744 s each on 16 vCPUs (AMD EPYC)."]}